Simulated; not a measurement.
{"formula": "NiS", "space_group": "P6_3/m", "property": "orbital make-up of the electronic states", "method": {"name": "r²SCAN, with Löwdin's projections of the states", "program": "our DFT code", "known_error": "In our tests on 61 crystals, our DFT code and VASP agreed within 0.05 eV on a centre and 1 point on a share nine times in ten, but another choice of orbitals often changes a share by 10 to 60% of itself, and typically moves a centre by 0.1 eV, or by 0.3 for an early metal's d and 0.7 for a metal's p."}, "notes": ["Our DFT code projects the states on free atoms' orbitals, made orthogonal by Löwdin's method, and our own script averages over energy, so counts and shares are approximate.", "A shell's centre is the mean energy of the middle 80% of its filled states, over all its element's atoms, and its marks are the means around their 10% and 90% points. Its count includes its share of the bonds, so a formally empty shell has one too.", "Energies are from the Fermi level, and states are counted down to −12 eV, or −17 for S 3p. A shell may have gaps between its marks, so its centre is a mean and needn't be a level. Weight in a distant band can pull a mark far out, and the centre too.", "Densities of states are of both spins, and are converged to about 5%, except beside narrow peaks and in dips. Those at the Fermi level are averaged over about 0.1 eV, so beside a steep edge they take in its tail.", "The rest of the states lies in shells that aren't named, such as most elements' outer s, or in no orbital, as between the atoms. Most metals' empty p shells aren't projected on, so their neighbours' counts and shares take in part of that weight."], "values": {"filled_shells": {"Ni 3d": {"electrons_per_atom": 8.7, "centre_eV": -2.41, "lower_mark_eV": -5.0, "upper_mark_eV": -0.8}, "S 3p": {"electrons_per_atom": 4.6, "centre_eV": -4.71, "lower_mark_eV": -6.6, "upper_mark_eV": -1.1}}, "states_at_the_fermi_level_per_eV_per_atom": 0.49, "mean_states_per_eV_per_atom_in_ranges_from_the_fermi_level": {"−1.5 to 0 eV": 0.89, "−0.3 to 0 eV": 0.71, "0 to 0.3 eV": 0.43, "0 to 1.5 eV": 0.65}, "shares_at_the_fermi_level_percent": {"Ni 3d": 61, "S 3p": 32, "the rest": 6}, "states_at_the_fermi_level_per_eV_per_atom_of_its_element": {"Ni 3d": 0.6, "S 3p": 0.32}}, "structure": {"cell": {"a": 8.347, "c": 3.616}, "sites": [["Ni", "6h", 0.0465, 0.423, 0.25], ["S", "6h", 0.1126, 0.7084, 0.25]], "relaxed_in": "r²SCAN", "starting_structure": "a calculated one from the Alexandria database"}, "ground_state": {"method": "r²SCAN", "program": "our DFT code", "energy_above_hull_meV_per_atom": 54, "magnetic_order": "none"}, "notes_on_the_results": {"notes": ["Within 1.5 eV of the Fermi level the density of states, per eV and atom and averaged over about 0.1 eV, is highest (1.76) at the lower end of that range. Within 1.5 eV of the Fermi level it is lowest (0.24) at the upper end of that range.", "The remaining notes are on the crystal's structure and ground state.", "The crystal lies 54 meV per atom above another structure of this formula, a measured one (COD 9009240) in space group P6_3/mmc."]}, "run_times": {"this_property": ["Our DFT code, r²SCAN single point with density of states (12 atoms, 250 k-points, 1,458-point k-mesh for the density of states): 18 s on 16 vCPUs (AMD EPYC)."]}}